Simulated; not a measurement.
{"formula": "CdGeP2", "space_group": "I-42d", "property": "relaxed structure and ground state", "method": {"name": "PBE0", "program": "dft", "in_general": "The crystal is relaxed with density functional theory in a plane-wave PAW code, using PBE0, a hybrid functional with a quarter of exact exchange, with spin. DFT starts from a learned potential's guess (PET-MAD or PET-OMat) where that lies near the starting structure, and from the starting structure too where the guess goes far. A few collinear magnetic orders are tried wherever a moment survives, and the relaxation keeps the starting symmetry unless such an order lowers it. All this is at 0 K, for perfectly ordered crystals, without zero-point energy, spin–orbit coupling, a Hubbard U or long-range dispersion forces. Here r²SCAN relaxes each crystal first and searches its magnetic orders. PBE0 then relaxes it again on a coarser k-mesh, and its energy is corrected to the usual mesh by the change that r²SCAN shows between the two. In HSE06, where we tested it, that leaves an error of about 2 meV per atom in an insulator, and up to 20 in a metal. Where both functionals give a crystal no moments and a gap of over 0.15 eV, and r²SCAN shows that the coarser mesh displaces its structure, that is corrected in the same way."}, "values": {"volume_Å3_per_atom": 22.43, "density_g_per_cm3": 4.57, "formation_energy_eV_per_atom": -0.167, "band_gap_eV": 2.31, "least_direct_gap_eV": 2.31, "magnetic_order": "none"}, "structure": {"cell": {"a": 5.756, "c": 10.833}, "sites": [["Cd", "4a", 0, 0, 0], ["Ge", "4b", 0, 0, 0.5], ["P", "8d", 0.284, 0.25, 0.125]], "relaxed_in": "PBE0", "starting_structure": "a measured one from the Crystallography Open Database", "before_relaxation": {"space_group": "I-42d", "cell": {"a": 5.738, "c": 10.765}, "sites": [["Cd", "4a", 0, 0, 0], ["Ge", "4b", 0, 0, 0.5], ["P", "8d", 0.2839, 0.25, 0.125]]}}, "measured": ["Measured at an unlisted temperature: a = 5.738 Å and c = 10.765 Å (Zeitschrift für Kristallographie 155, 319, 1981; COD 8103559). The relaxed volume is 1.3% larger. In the measured cell, the relaxed fractional coordinates put every atom within 0.01 Å of its measured place."], "notes_on_the_results": {"notes": ["Relaxed CdGeP₂: space group I-42d, 8 atoms in the primitive cell, 22.43 Å³ per atom, 4.57 g/cm³", "Neighbours: Cd has 4 P at 2.56 Å [CdP₄ tetrahedron, angles 106 to 116°]. Ge has 4 P at 2.33 Å [GeP₄ tetrahedron]. P has 2 Ge at 2.33 Å and 2 Cd at 2.56 Å. The shortest Cd–Cd distance is 3.95 Å, Cd–Ge 3.95 Å and Ge–Ge 3.95 Å.", "Formation energy: −0.167 eV per atom, from hcp Cd (space group P6_3/mmc), Ge (space group Fd-3m) and black P (space group Cmce; measured enthalpies start from red P or else from white P, which lies higher).", "Magnetism: no moments.", "r²SCAN had relaxed the crystal to 22.45 Å³ per atom.", "Band gap (PBE0): 2.31 eV, direct, at Γ. On this structure r²SCAN's gap is 1.26 eV, and direct."]}, "run_times": {"this_calculation": ["r²SCAN single point, 4 runs (8 atoms): from 3 s (32 k-points) to 33 s (75 k-points, spin-polarised) on 4 vCPUs, summing to 50 s.", "r²SCAN relaxation (8 atoms, 75 k-points, 4 steps): 29 s on 4 vCPUs (Intel Xeon 6975P-C).", "PBE0 relaxation (8 atoms, 32 k-points, 3 steps): 37 s on 16 vCPUs (AMD EPYC).", "r²SCAN single point with band energies, 2 runs (8 atoms, 75 k-points): 4 s (bands at 3 k-points) and 10 s (bands at 38 k-points) on 4 vCPUs (AMD EPYC).", "PBE0 single point with band energies (8 atoms, 75 k-points, bands at 3 k-points): 30 s on 16 vCPUs (AMD EPYC).", "Together these used 24 vCPU-minutes."]}}